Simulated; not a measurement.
{"material": "amorphous La₀.₆Hf₀.₄O₁.₇ on 4H-SiC", "family": "amorphous insulators on GaN and silicon carbide", "design": {"channel": "4H-SiC", "host": "La", "guest": "Hf", "share": 0.4, "nitrogen": 0}, "what": "one periodic stack of amorphous La₀.₆Hf₀.₄O₁.₇ and 4H-SiC(0001), with two interfaces", "formula": "Hf13La20C120H24O68Si120", "method": "Quenched from the melt with the learned potential PET-MAD, and partly relaxed in r²SCAN with the channel's inner planes held. The barriers use this stack's line-up, HSE06 edges for the channel, and dielectric-dependent PBE0 edges for the vibrating glass. The channel is two mirrored halves, whose backs are capped with hydrogen and face each other across a gap.", "check_against_measurements": {"summary": "Barriers for holes were compared with 18 photoemission values from three groups, mostly of simple oxides on GaN. A change of insulator within one group's values was 0.63 eV off, against 1.03 eV for predicting no change, but among the metal oxides alone it was hardly better than predicting no change. Barriers for electrons failed the same check (1.6 eV off, no better than no change), and oxynitrides, the interface's own dipole and the other properties are unchecked.", "properties": {"barrier for holes": {"bar": "missed, with an error in a change of 0.63 eV, where 0.5 was allowed and predicting no change gives 1.03", "least_change_taken_as_resolved": "0.65 eV"}}, "failed": {"barrier for electrons": "an error in a change of 1.63 eV, against a bar of 0.50 and 1.60 for predicting no change"}}, "known_limit": "Against 12 measured cases on GaN and SiC, ten of this method's conduction edges were within about 0.8 eV, as often high as low. MgO's was about 3 eV too low, and that of an oxide of Al and Ti 1.5 eV too high. So a change in the barrier for electrons between insulators was no better than predicting none.", "caveats": ["By our own rule, a cell is partly crystallised if its cations' strongest Bragg peak is over half a perfect crystal's. Glassy ones have 0.15 to 0.4 of it, and some lie between.", "The hybrid's gaps of these glasses can miss those of real films by about 2 eV either way. Silica's is 9.9 eV against a measured 8.9 (Afanas'ev and Stesmans, 2000), and MgO's barriers on GaN are 2.3 eV for holes and 0.1 for electrons, against a measured 1.2 and 2.8 (Supardan and colleagues, 2019)."], "quench_ps": 13.8, "partly_crystallised": false, "strongest_bragg_peak_of_the_cations": 0.377, "barriers_ev": {"electrons": -0.315, "holes": 2.846}, "r2scan_gap_at_one_k_point_ev": 1.823, "largest_force_left_ev_angstrom": 0.293, "structure_from_learned_potential": {"lattice_angstrom": [[9.228, 5.328, 0.0], [-9.228, 5.328, 0.0], [0.0, 0.0, 45.601]], "sites_fractional": [["Si", 0.9938, 0.5021, 0.6003], ["Si", 0.1671, 0.8353, 0.6027], ["Si", 0.0036, 0.9988, 0.601], ["Si", 0.1665, 0.3345, 0.6015], ["Si", 0.329, 0.6652, 0.6007], ["Si", 0.3337, 0.172, 0.6023], ["Si", 0.502, 0.5058, 0.6002], ["Si", 0.6726, 0.8388, 0.6021], ["Si", 0.4981, 0.0019, 0.6027], ["Si", 0.663, 0.3355, 0.601], ["Si", 0.8284, 0.6663, 0.5998], ["Si", 0.8331, 0.1675, 0.6015], ["C", 0.1646, 0.6685, 0.5874], ["C", 0.3327, 0.0034, 0.5886], ["C", 0.167, 0.1688, 0.5877], ["C", 0.3318, 0.5003, 0.5871], ["C", 0.5005, 0.8348, 0.5888], ["C", 0.4978, 0.3362, 0.5871], ["C", 0.6654, 0.6712, 0.5866], ["C", 0.837, 0.0029, 0.5876], ["C", 0.6655, 0.1672, 0.588], ["C", 0.8287, 0.5001, 0.5863], ["C", 0.0004, 0.8322, 0.5872], ["C", 0.9999, 0.3354, 0.5881], ["Si", 0.1662, 0.6674, 0.5459], ["Si", 0.3331, 0.0007, 0.5465], ["Si", 0.1669, 0.1671, 0.546], ["Si", 0.3328, 0.4998, 0.5457], ["Si", 0.5003, 0.8338, 0.5465], ["Si", 0.4994, 0.3335, 0.5458], ["Si", 0.6663, 0.6677, 0.5455], ["Si", 0.8338, 0.0003, 0.546], ["Si", 0.6662, 0.1664, 0.5463], ["Si", 0.8324, 0.4998, 0.5454], ["Si", 0.0005, 0.8331, 0.5459], ["Si", 0.0, 0.3335, 0.5461], ["C", 0.1667, 0.5, 0.5321], ["C", 0.3333, 0.8333, 0.5321], ["C", 0.1667, 1.0, 0.5321], ["C", 0.3333, 0.3333, 0.5321], ["C", 0.5, 0.6667, 0.5321], ["C", 0.5, 0.1667, 0.5321], ["C", 0.6667, 0.5, 0.5321], ["C", 0.8333, 0.8333, 0.5321], ["C", 0.6667, 1.0, 0.5321], ["C", 0.8333, 0.3333, 0.5321], ["C", 0.0, 0.6667, 0.5321], ["C", 0.0, 0.1667, 0.5321], ["Si", 0.1667, 0.5, 0.4905], ["Si", 0.3333, 0.8333, 0.4905], ["Si", 0.1667, 1.0, 0.4905], ["Si", 0.3333, 0.3333, 0.4905], ["Si", 0.5, 0.6667, 0.4905], ["Si", 0.5, 0.1667, 0.4905], ["Si", 0.6667, 0.5, 0.4905], ["Si", 0.8333, 0.8333, 0.4905], ["Si", 0.6667, 1.0, 0.4905], ["Si", 0.8333, 0.3333, 0.4905], ["Si", 0.0, 0.6667, 0.4905], ["Si", 0.0, 0.1667, 0.4905], ["C", 0.1667, 0.6667, 0.4767], ["C", 0.3333, 0.0, 0.4767], ["C", 0.1667, 0.1667, 0.4767], ["C", 0.3333, 0.5, 0.4767], ["C", 0.5, 0.8333, 0.4767], ["C", 0.5, 0.3333, 0.4767], ["C", 0.6667, 0.6667, 0.4767], ["C", 0.8333, 0.0, 0.4767], ["C", 0.6667, 0.1667, 0.4767], ["C", 0.8333, 0.5, 0.4767], ["C", 0.0, 0.8333, 0.4767], ["C", 0.0, 0.3333, 0.4767], ["Si", 0.1667, 0.6667, 0.4353], ["Si", 0.3333, 0.0, 0.4353], ["Si", 0.1667, 0.1667, 0.4353], ["Si", 0.3333, 0.5, 0.4353], ["Si", 0.5, 0.8333, 0.4353], ["Si", 0.5, 0.3333, 0.4353], ["Si", 0.6667, 0.6667, 0.4353], ["Si", 0.8333, 0.0, 0.4353], ["Si", 0.6667, 0.1667, 0.4353], ["Si", 0.8333, 0.5, 0.4353], ["Si", 0.0, 0.8333, 0.4353], ["Si", 0.0, 0.3333, 0.4353], ["C", 1.0, 0.5, 0.4216], ["C", 0.1667, 0.8333, 0.4216], ["C", 0.0, 0.0, 0.4216], ["C", 0.1667, 0.3333, 0.4216], ["C", 0.3333, 0.6667, 0.4216], ["C", 0.3333, 0.1667, 0.4216], ["C", 0.5, 0.5, 0.4216], ["C", 0.6667, 0.8333, 0.4216], ["C", 0.5, 1.0, 0.4216], ["C", 0.6667, 0.3333, 0.4216], ["C", 0.8333, 0.6667, 0.4216], ["C", 0.8333, 0.1667, 0.4216], ["Si", 1.0, 0.5, 0.3801], ["Si", 0.1667, 0.8333, 0.3801], ["Si", 0.0, 0.0, 0.3801], ["Si", 0.1667, 0.3333, 0.3801], ["Si", 0.3333, 0.6667, 0.3801], ["Si", 0.3333, 0.1667, 0.3801], ["Si", 0.5, 0.5, 0.3801], ["Si", 0.6667, 0.8333, 0.3801], ["Si", 0.5, 1.0, 0.3801], ["Si", 0.6667, 0.3333, 0.3801], ["Si", 0.8333, 0.6667, 0.3801], ["Si", 0.8333, 0.1667, 0.3801], ["C", 0.1667, 0.6667, 0.3663], ["C", 0.3333, 0.0, 0.3663], ["C", 0.1667, 0.1667, 0.3663], ["C", 0.3333, 0.5, 0.3663], ["C", 0.5, 0.8333, 0.3663], ["C", 0.5, 0.3333, 0.3663], ["C", 0.6667, 0.6667, 0.3663], ["C", 0.8333, 0.0, 0.3663], ["C", 0.6667, 0.1667, 0.3663], ["C", 0.8333, 0.5, 0.3663], ["C", 0.0, 0.8333, 0.3663], ["C", 0.0, 0.3333, 0.3663], ["H", 0.1667, 0.6667, 0.3428], ["H", 0.3333, 0.0, 0.3428], ["H", 0.1667, 0.1667, 0.3428], ["H", 0.3333, 0.5, 0.3428], ["H", 0.5, 0.8333, 0.3428], ["H", 0.5, 0.3333, 0.3428], ["H", 0.6667, 0.6667, 0.3428], ["H", 0.8333, 0.0, 0.3428], ["H", 0.6667, 0.1667, 0.3428], ["H", 0.8333, 0.5, 0.3428], ["H", 0.0, 0.8333, 0.3428], ["H", 0.0, 0.3333, 0.3428], ["Si", 0.0019, 0.5034, 0.001], ["Si", 0.1653, 0.8331, 0.0007], ["Si", 0.0084, 0.0051, 0.9997], ["Si", 0.1709, 0.3345, 0.0], ["Si", 0.3357, 0.6707, 0.9986], ["Si", 0.3384, 0.1656, 0.0024], ["Si", 0.4985, 0.4977, 0.9986], ["Si", 0.6711, 0.8363, 0.9981], ["Si", 0.5027, 0.0017, 0.0004], ["Si", 0.6686, 0.3394, 0.001], ["Si", 0.8341, 0.6705, 0.0001], ["Si", 0.8377, 0.171, 0.9973], ["C", 0.1697, 0.6688, 0.0139], ["C", 0.3342, 0.9965, 0.0147], ["C", 0.1716, 0.1698, 0.0145], ["C", 0.3353, 0.5039, 0.0129], ["C", 0.5035, 0.8348, 0.0129], ["C", 0.5017, 0.336, 0.0148], ["C", 0.6657, 0.6672, 0.0126], ["C", 0.8373, 0.0037, 0.0121], ["C", 0.6701, 0.1696, 0.0129], ["C", 0.8362, 0.5047, 0.0143], ["C", 0.0012, 0.8356, 0.0141], ["C", 0.0023, 0.335, 0.0129], ["Si", 0.1675, 0.667, 0.0553], ["Si", 0.3334, 0.9989, 0.0557], ["Si", 0.1672, 0.1672, 0.0555], ["Si", 0.3338, 0.501, 0.0547], ["Si", 0.5007, 0.8333, 0.0548], ["Si", 0.5004, 0.3344, 0.0556], ["Si", 0.6662, 0.6667, 0.0546], ["Si", 0.8338, 0.0008, 0.0543], ["Si", 0.6676, 0.167, 0.0547], ["Si", 0.8338, 0.501, 0.0554], ["Si", 0.0001, 0.8337, 0.0553], ["Si", 1.0, 0.333, 0.0548], ["C", 0.1667, 0.5, 0.0689], ["C", 0.3333, 0.8333, 0.0689], ["C", 0.1667, 1.0, 0.0689], ["C", 0.3333, 0.3333, 0.0689], ["C", 0.5, 0.6667, 0.0689], ["C", 0.5, 0.1667, 0.0689], ["C", 0.6667, 0.5, 0.0689], ["C", 0.8333, 0.8333, 0.0689], ["C", 0.6667, 1.0, 0.0689], ["C", 0.8333, 0.3333, 0.0689], ["C", 0.0, 0.6667, 0.0689], ["C", 0.0, 0.1667, 0.0689], ["Si", 0.1667, 0.5, 0.1104], ["Si", 0.3333, 0.8333, 0.1104], ["Si", 0.1667, 1.0, 0.1104], ["Si", 0.3333, 0.3333, 0.1104], ["Si", 0.5, 0.6667, 0.1104], ["Si", 0.5, 0.1667, 0.1104], ["Si", 0.6667, 0.5, 0.1104], ["Si", 0.8333, 0.8333, 0.1104], ["Si", 0.6667, 1.0, 0.1104], ["Si", 0.8333, 0.3333, 0.1104], ["Si", 0.0, 0.6667, 0.1104], ["Si", 0.0, 0.1667, 0.1104], ["C", 0.1667, 0.6667, 0.1243], ["C", 0.3333, 0.0, 0.1243], ["C", 0.1667, 0.1667, 0.1243], ["C", 0.3333, 0.5, 0.1243], ["C", 0.5, 0.8333, 0.1243], ["C", 0.5, 0.3333, 0.1243], ["C", 0.6667, 0.6667, 0.1243], ["C", 0.8333, 0.0, 0.1243], ["C", 0.6667, 0.1667, 0.1243], ["C", 0.8333, 0.5, 0.1243], ["C", 0.0, 0.8333, 0.1243], ["C", 0.0, 0.3333, 0.1243], ["Si", 0.1667, 0.6667, 0.1657], ["Si", 0.3333, 0.0, 0.1657], ["Si", 0.1667, 0.1667, 0.1657], ["Si", 0.3333, 0.5, 0.1657], ["Si", 0.5, 0.8333, 0.1657], ["Si", 0.5, 0.3333, 0.1657], ["Si", 0.6667, 0.6667, 0.1657], ["Si", 0.8333, 0.0, 0.1657], ["Si", 0.6667, 0.1667, 0.1657], ["Si", 0.8333, 0.5, 0.1657], ["Si", 0.0, 0.8333, 0.1657], ["Si", 0.0, 0.3333, 0.1657], ["C", 1.0, 0.5, 0.1793], ["C", 0.1667, 0.8333, 0.1793], ["C", 0.0, 0.0, 0.1793], ["C", 0.1667, 0.3333, 0.1793], ["C", 0.3333, 0.6667, 0.1793], ["C", 0.3333, 0.1667, 0.1793], ["C", 0.5, 0.5, 0.1793], ["C", 0.6667, 0.8333, 0.1793], ["C", 0.5, 1.0, 0.1793], ["C", 0.6667, 0.3333, 0.1793], ["C", 0.8333, 0.6667, 0.1793], ["C", 0.8333, 0.1667, 0.1793], ["Si", 1.0, 0.5, 0.2209], ["Si", 0.1667, 0.8333, 0.2209], ["Si", 0.0, 0.0, 0.2209], ["Si", 0.1667, 0.3333, 0.2209], ["Si", 0.3333, 0.6667, 0.2209], ["Si", 0.3333, 0.1667, 0.2209], ["Si", 0.5, 0.5, 0.2209], ["Si", 0.6667, 0.8333, 0.2209], ["Si", 0.5, 1.0, 0.2209], ["Si", 0.6667, 0.3333, 0.2209], ["Si", 0.8333, 0.6667, 0.2209], ["Si", 0.8333, 0.1667, 0.2209], ["C", 0.1667, 0.6667, 0.2347], ["C", 0.3333, 0.0, 0.2347], ["C", 0.1667, 0.1667, 0.2347], ["C", 0.3333, 0.5, 0.2347], ["C", 0.5, 0.8333, 0.2347], ["C", 0.5, 0.3333, 0.2347], ["C", 0.6667, 0.6667, 0.2347], ["C", 0.8333, 0.0, 0.2347], ["C", 0.6667, 0.1667, 0.2347], ["C", 0.8333, 0.5, 0.2347], ["C", 0.0, 0.8333, 0.2347], ["C", 0.0, 0.3333, 0.2347], ["H", 0.1667, 0.6667, 0.2582], ["H", 0.3333, 0.0, 0.2582], ["H", 0.1667, 0.1667, 0.2582], ["H", 0.3333, 0.5, 0.2582], ["H", 0.5, 0.8333, 0.2582], ["H", 0.5, 0.3333, 0.2582], ["H", 0.6667, 0.6667, 0.2582], ["H", 0.8333, 0.0, 0.2582], ["H", 0.6667, 0.1667, 0.2582], ["H", 0.8333, 0.5, 0.2582], ["H", 0.0, 0.8333, 0.2582], ["H", 0.0, 0.3333, 0.2582], ["La", 0.3317, 0.0194, 0.6766], ["O", 0.5363, 0.771, 0.72], ["O", 0.0501, 0.9377, 0.7047], ["O", 0.9783, 0.5031, 0.6358], ["O", 0.3966, 0.9489, 0.8534], ["O", 0.9898, 0.1172, 0.83], ["O", 0.5021, 0.5116, 0.6366], ["La", 0.7703, 0.2405, 0.8163], ["O", 0.4984, 0.9988, 0.964], ["O", 0.836, 0.1662, 0.6377], ["O", 0.0393, 0.1818, 0.9057], ["O", 0.1563, 0.7098, 0.9121], ["La", 0.1737, 0.2726, 0.8639], ["O", 0.3592, 0.8, 0.7644], ["Hf", 0.5694, 0.9203, 0.8705], ["O", 0.899, 0.506, 0.6921], ["Hf", 0.966, 0.6293, 0.8093], ["O", 0.347, 0.0748, 0.7409], ["O", 0.1773, 0.3329, 0.9641], ["O", 0.564, 0.4364, 0.7512], ["Hf", 0.3312, 0.8644, 0.9364], ["O", 0.8414, 0.6805, 0.964], ["O", 0.3912, 0.2667, 0.6958], ["La", 0.3125, 0.9764, 0.7874], ["O", 0.6581, 0.1349, 0.8749], ["O", 0.8657, 0.4615, 0.9129], ["La", 0.8808, 0.9508, 0.9262], ["O", 0.5924, 0.8569, 0.8301], ["O", 0.6898, 0.8536, 0.6383], ["La", 0.8169, 0.8715, 0.8174], ["O", 0.6747, 0.8365, 0.9618], ["La", 0.4964, 0.8048, 0.6674], ["O", 0.9165, 0.7354, 0.8379], ["La", 0.6121, 0.0167, 0.7421], ["O", 0.6912, 0.8467, 0.8896], ["O", 0.7871, 0.2609, 0.7333], ["La", 0.7437, 0.2682, 0.6713], ["O", 0.3393, 0.5098, 0.6926], ["Hf", 0.1149, 0.2155, 0.7925], ["O", 0.2262, 0.3987, 0.8183], ["La", 0.383, 0.6446, 0.8068], ["O", 0.9032, 0.4692, 0.8416], ["La", 0.1245, 0.5078, 0.6713], ["O", 0.4907, 0.9986, 0.6389], ["Hf", 0.3053, 0.6541, 0.732], ["O", 0.9498, 0.2448, 0.7806], ["O", 0.7302, 0.8091, 0.7689], ["La", 0.7644, 0.5164, 0.874], ["O", 0.3382, 0.6859, 0.9618], ["O", 0.005, 0.5149, 0.965], ["Hf", 0.9814, 0.2686, 0.7343], ["O", 0.5745, 0.5726, 0.8128], ["O", 0.1657, 0.2517, 0.7466], ["La", 0.9618, 0.725, 0.6697], ["O", 0.8421, 0.1818, 0.9608], ["O", 0.2556, 0.107, 0.863], ["O", 0.2707, 0.7502, 0.6972], ["O", 0.6695, 0.3521, 0.9657], ["La", 0.842, 0.5073, 0.7392], ["Hf", 0.3556, 0.3739, 0.6625], ["La", 0.5069, 0.6591, 0.9279], ["O", 0.3976, 0.565, 0.7605], ["O", 0.5636, 0.1121, 0.7879], ["O", 0.4441, 0.8227, 0.906], ["O", 0.5564, 0.0404, 0.6954], ["O", 0.7711, 0.4435, 0.7913], ["O", 0.1706, 0.8377, 0.6391], ["Hf", 0.4621, 0.1557, 0.8698], ["O", 0.9741, 0.7242, 0.7693], ["Hf", 0.5573, 0.3948, 0.7988], ["Hf", 0.6013, 0.6531, 0.7427], ["O", 0.174, 0.7292, 0.819], ["O", 0.1778, 0.3377, 0.6387], ["La", 0.9047, 0.0379, 0.671], ["O", 0.3507, 0.1548, 0.9675], ["O", 0.4838, 0.4858, 0.9626], ["O", 0.546, 0.325, 0.8986], ["O", 0.9266, 0.7517, 0.9028], ["Hf", 0.9699, 0.6518, 0.9365], ["Hf", 0.94, 0.8957, 0.7423], ["O", 0.0969, 0.4942, 0.7366], ["O", 0.8131, 0.6641, 0.635], ["La", 0.6635, 0.2103, 0.9323], ["La", 0.316, 0.2569, 0.9314], ["O", 0.0165, 0.9928, 0.6368], ["O", 0.6523, 0.334, 0.6364], ["O", 0.3348, 0.1877, 0.6389], ["O", 0.7875, 0.6985, 0.721], ["O", 0.0277, 0.0122, 0.9644], ["O", 0.5758, 0.3057, 0.8372], ["La", 0.0768, 0.403, 0.9288], ["La", 0.155, 0.8355, 0.8694], ["O", 0.346, 0.2427, 0.7881], ["O", 0.9848, 0.2676, 0.6904], ["O", 0.157, 0.8207, 0.964], ["O", 0.2995, 0.455, 0.9036], ["O", 0.0372, 0.9997, 0.7811], ["Hf", 0.3577, 0.2616, 0.7393], ["O", 0.3677, 0.0338, 0.9103], ["O", 0.8676, 0.0348, 0.7295], ["O", 0.3166, 0.6533, 0.6365]]}, "structure_after_r2scan": {"lattice_angstrom": [[9.228, 5.328, 0.0], [-9.228, 5.328, 0.0], [0.0, 0.0, 45.601]], "sites_fractional": [["Si", 0.9952, 0.5035, 0.5999], ["Si", 0.1638, 0.8321, 0.6025], ["Si", 0.0039, 0.9997, 0.6003], ["Si", 0.1683, 0.3312, 0.6001], ["Si", 0.3234, 0.6591, 0.6001], ["Si", 0.3327, 0.1664, 0.6016], ["Si", 0.4999, 0.5015, 0.6007], ["Si", 0.6672, 0.835, 0.6016], ["Si", 0.4962, 0.9984, 0.6029], ["Si", 0.6642, 0.3347, 0.6017], ["Si", 0.8291, 0.669, 0.6003], ["Si", 0.8339, 0.1661, 0.602], ["C", 0.1634, 0.6678, 0.5867], ["C", 0.3314, 0.9993, 0.5885], ["C", 0.1678, 0.1664, 0.5867], ["C", 0.3323, 0.4982, 0.5866], ["C", 0.4964, 0.831, 0.5888], ["C", 0.4981, 0.3335, 0.5875], ["C", 0.6633, 0.6681, 0.587], ["C", 0.8346, 0.0004, 0.5878], ["C", 0.6654, 0.1655, 0.5886], ["C", 0.8285, 0.5007, 0.5868], ["C", 0.9996, 0.8323, 0.587], ["C", 0.0004, 0.3347, 0.5883], ["Si", 0.166, 0.6674, 0.5456], ["Si", 0.3329, 0.9998, 0.5464], ["Si", 0.1672, 0.1666, 0.5456], ["Si", 0.3333, 0.4995, 0.5455], ["Si", 0.4994, 0.833, 0.5464], ["Si", 0.4996, 0.3332, 0.546], ["Si", 0.6658, 0.6669, 0.5457], ["Si", 0.8334, 0.9999, 0.5461], ["Si", 0.6662, 0.1662, 0.5466], ["Si", 0.8321, 0.5001, 0.5457], ["Si", 0.0003, 0.8329, 0.5458], ["Si", 0.0, 0.3334, 0.5461], ["C", 0.1667, 0.5, 0.5321], ["C", 0.3333, 0.8333, 0.5321], ["C", 0.1667, 1.0, 0.5321], ["C", 0.3333, 0.3333, 0.5321], ["C", 0.5, 0.6667, 0.5321], ["C", 0.5, 0.1667, 0.5321], ["C", 0.6667, 0.5, 0.5321], ["C", 0.8333, 0.8333, 0.5321], ["C", 0.6667, 1.0, 0.5321], ["C", 0.8333, 0.3333, 0.5321], ["C", 0.0, 0.6667, 0.5321], ["C", 0.0, 0.1667, 0.5321], ["Si", 0.1667, 0.5, 0.4905], ["Si", 0.3333, 0.8333, 0.4905], ["Si", 0.1667, 1.0, 0.4905], ["Si", 0.3333, 0.3333, 0.4905], ["Si", 0.5, 0.6667, 0.4905], ["Si", 0.5, 0.1667, 0.4905], ["Si", 0.6667, 0.5, 0.4905], ["Si", 0.8333, 0.8333, 0.4905], ["Si", 0.6667, 1.0, 0.4905], ["Si", 0.8333, 0.3333, 0.4905], ["Si", 0.0, 0.6667, 0.4905], ["Si", 0.0, 0.1667, 0.4905], ["C", 0.1667, 0.6667, 0.4767], ["C", 0.3333, 0.0, 0.4767], ["C", 0.1667, 0.1667, 0.4767], ["C", 0.3333, 0.5, 0.4767], ["C", 0.5, 0.8333, 0.4767], ["C", 0.5, 0.3333, 0.4767], ["C", 0.6667, 0.6667, 0.4767], ["C", 0.8333, 0.0, 0.4767], ["C", 0.6667, 0.1667, 0.4767], ["C", 0.8333, 0.5, 0.4767], ["C", 0.0, 0.8333, 0.4767], ["C", 0.0, 0.3333, 0.4767], ["Si", 0.1667, 0.6667, 0.4353], ["Si", 0.3333, 0.0, 0.4353], ["Si", 0.1667, 0.1667, 0.4353], ["Si", 0.3333, 0.5, 0.4353], ["Si", 0.5, 0.8333, 0.4353], ["Si", 0.5, 0.3333, 0.4353], ["Si", 0.6667, 0.6667, 0.4353], ["Si", 0.8333, 0.0, 0.4353], ["Si", 0.6667, 0.1667, 0.4353], ["Si", 0.8333, 0.5, 0.4353], ["Si", 0.0, 0.8333, 0.4353], ["Si", 0.0, 0.3333, 0.4353], ["C", 1.0, 0.5, 0.4216], ["C", 0.1667, 0.8333, 0.4216], ["C", 0.0, 0.0, 0.4216], ["C", 0.1667, 0.3333, 0.4216], ["C", 0.3333, 0.6667, 0.4216], ["C", 0.3333, 0.1667, 0.4216], ["C", 0.5, 0.5, 0.4216], ["C", 0.6667, 0.8333, 0.4216], ["C", 0.5, 1.0, 0.4216], ["C", 0.6667, 0.3333, 0.4216], ["C", 0.8333, 0.6667, 0.4216], ["C", 0.8333, 0.1667, 0.4216], ["Si", 1.0, 0.5, 0.3801], ["Si", 0.1667, 0.8333, 0.3801], ["Si", 0.0, 0.0, 0.3801], ["Si", 0.1667, 0.3333, 0.3801], ["Si", 0.3333, 0.6667, 0.3801], ["Si", 0.3333, 0.1667, 0.3801], ["Si", 0.5, 0.5, 0.3801], ["Si", 0.6667, 0.8333, 0.3801], ["Si", 0.5, 1.0, 0.3801], ["Si", 0.6667, 0.3333, 0.3801], ["Si", 0.8333, 0.6667, 0.3801], ["Si", 0.8333, 0.1667, 0.3801], ["C", 0.1667, 0.6667, 0.3663], ["C", 0.3333, 0.0, 0.3663], ["C", 0.1667, 0.1667, 0.3663], ["C", 0.3333, 0.5, 0.3663], ["C", 0.5, 0.8333, 0.3663], ["C", 0.5, 0.3333, 0.3663], ["C", 0.6667, 0.6667, 0.3663], ["C", 0.8333, 0.0, 0.3663], ["C", 0.6667, 0.1667, 0.3663], ["C", 0.8333, 0.5, 0.3663], ["C", 0.0, 0.8333, 0.3663], ["C", 0.0, 0.3333, 0.3663], ["H", 0.1667, 0.6667, 0.3428], ["H", 0.3333, 0.0, 0.3428], ["H", 0.1667, 0.1667, 0.3428], ["H", 0.3333, 0.5, 0.3428], ["H", 0.5, 0.8333, 0.3428], ["H", 0.5, 0.3333, 0.3428], ["H", 0.6667, 0.6667, 0.3428], ["H", 0.8333, 0.0, 0.3428], ["H", 0.6667, 0.1667, 0.3428], ["H", 0.8333, 0.5, 0.3428], ["H", 0.0, 0.8333, 0.3428], ["H", 0.0, 0.3333, 0.3428], ["Si", 0.003, 0.5001, 0.0011], ["Si", 0.1645, 0.8327, 0.0012], ["Si", 0.007, 0.0031, 0.9989], ["Si", 0.1698, 0.3321, 0.9997], ["Si", 0.3332, 0.6656, 0.9996], ["Si", 0.346, 0.1683, 0.0012], ["Si", 0.5007, 0.4982, 0.9994], ["Si", 0.6651, 0.8298, 0.9981], ["Si", 0.4957, 0.9933, 0.0], ["Si", 0.6751, 0.3462, 0.0001], ["Si", 0.8352, 0.6718, 0.0007], ["Si", 0.8317, 0.1658, 0.9974], ["C", 0.1686, 0.6669, 0.014], ["C", 0.3336, 0.9971, 0.0145], ["C", 0.1738, 0.1679, 0.0132], ["C", 0.3341, 0.5002, 0.0132], ["C", 0.5009, 0.8312, 0.0134], ["C", 0.506, 0.3373, 0.0145], ["C", 0.6663, 0.6662, 0.0134], ["C", 0.8347, 0.0001, 0.0115], ["C", 0.6652, 0.1677, 0.0115], ["C", 0.8399, 0.5064, 0.0146], ["C", 0.001, 0.8362, 0.0143], ["C", 0.0001, 0.3305, 0.0129], ["Si", 0.1671, 0.6666, 0.0553], ["Si", 0.3332, 0.9992, 0.0555], ["Si", 0.168, 0.1668, 0.0549], ["Si", 0.3334, 0.5001, 0.0549], ["Si", 0.5001, 0.8326, 0.0549], ["Si", 0.5012, 0.3344, 0.0554], ["Si", 0.6663, 0.6665, 0.0549], ["Si", 0.8334, 0.9999, 0.0541], ["Si", 0.6661, 0.1666, 0.0543], ["Si", 0.8344, 0.5013, 0.0555], ["Si", 1.0, 0.8339, 0.0553], ["Si", 0.9997, 0.3323, 0.0547], ["C", 0.1667, 0.5, 0.0689], ["C", 0.3333, 0.8333, 0.0689], ["C", 0.1667, 1.0, 0.0689], ["C", 0.3333, 0.3333, 0.0689], ["C", 0.5, 0.6667, 0.0689], ["C", 0.5, 0.1667, 0.0689], ["C", 0.6667, 0.5, 0.0689], ["C", 0.8333, 0.8333, 0.0689], ["C", 0.6667, 1.0, 0.0689], ["C", 0.8333, 0.3333, 0.0689], ["C", 0.0, 0.6667, 0.0689], ["C", 0.0, 0.1667, 0.0689], ["Si", 0.1667, 0.5, 0.1104], ["Si", 0.3333, 0.8333, 0.1104], ["Si", 0.1667, 1.0, 0.1104], ["Si", 0.3333, 0.3333, 0.1104], ["Si", 0.5, 0.6667, 0.1104], ["Si", 0.5, 0.1667, 0.1104], ["Si", 0.6667, 0.5, 0.1104], ["Si", 0.8333, 0.8333, 0.1104], ["Si", 0.6667, 1.0, 0.1104], ["Si", 0.8333, 0.3333, 0.1104], ["Si", 0.0, 0.6667, 0.1104], ["Si", 0.0, 0.1667, 0.1104], ["C", 0.1667, 0.6667, 0.1243], ["C", 0.3333, 0.0, 0.1243], ["C", 0.1667, 0.1667, 0.1243], ["C", 0.3333, 0.5, 0.1243], ["C", 0.5, 0.8333, 0.1243], ["C", 0.5, 0.3333, 0.1243], ["C", 0.6667, 0.6667, 0.1243], ["C", 0.8333, 0.0, 0.1243], ["C", 0.6667, 0.1667, 0.1243], ["C", 0.8333, 0.5, 0.1243], ["C", 0.0, 0.8333, 0.1243], ["C", 0.0, 0.3333, 0.1243], ["Si", 0.1667, 0.6667, 0.1657], ["Si", 0.3333, 0.0, 0.1657], ["Si", 0.1667, 0.1667, 0.1657], ["Si", 0.3333, 0.5, 0.1657], ["Si", 0.5, 0.8333, 0.1657], ["Si", 0.5, 0.3333, 0.1657], ["Si", 0.6667, 0.6667, 0.1657], ["Si", 0.8333, 0.0, 0.1657], ["Si", 0.6667, 0.1667, 0.1657], ["Si", 0.8333, 0.5, 0.1657], ["Si", 0.0, 0.8333, 0.1657], ["Si", 0.0, 0.3333, 0.1657], ["C", 1.0, 0.5, 0.1793], ["C", 0.1667, 0.8333, 0.1793], ["C", 0.0, 0.0, 0.1793], ["C", 0.1667, 0.3333, 0.1793], ["C", 0.3333, 0.6667, 0.1793], ["C", 0.3333, 0.1667, 0.1793], ["C", 0.5, 0.5, 0.1793], ["C", 0.6667, 0.8333, 0.1793], ["C", 0.5, 1.0, 0.1793], ["C", 0.6667, 0.3333, 0.1793], ["C", 0.8333, 0.6667, 0.1793], ["C", 0.8333, 0.1667, 0.1793], ["Si", 1.0, 0.5, 0.2209], ["Si", 0.1667, 0.8333, 0.2209], ["Si", 0.0, 0.0, 0.2209], ["Si", 0.1667, 0.3333, 0.2209], ["Si", 0.3333, 0.6667, 0.2209], ["Si", 0.3333, 0.1667, 0.2209], ["Si", 0.5, 0.5, 0.2209], ["Si", 0.6667, 0.8333, 0.2209], ["Si", 0.5, 1.0, 0.2209], ["Si", 0.6667, 0.3333, 0.2209], ["Si", 0.8333, 0.6667, 0.2209], ["Si", 0.8333, 0.1667, 0.2209], ["C", 0.1667, 0.6667, 0.2347], ["C", 0.3333, 0.0, 0.2347], ["C", 0.1667, 0.1667, 0.2347], ["C", 0.3333, 0.5, 0.2347], ["C", 0.5, 0.8333, 0.2347], ["C", 0.5, 0.3333, 0.2347], ["C", 0.6667, 0.6667, 0.2347], ["C", 0.8333, 0.0, 0.2347], ["C", 0.6667, 0.1667, 0.2347], ["C", 0.8333, 0.5, 0.2347], ["C", 0.0, 0.8333, 0.2347], ["C", 0.0, 0.3333, 0.2347], ["H", 0.1667, 0.6667, 0.2582], ["H", 0.3333, 0.0, 0.2582], ["H", 0.1667, 0.1667, 0.2582], ["H", 0.3333, 0.5, 0.2582], ["H", 0.5, 0.8333, 0.2582], ["H", 0.5, 0.3333, 0.2582], ["H", 0.6667, 0.6667, 0.2582], ["H", 0.8333, 0.0, 0.2582], ["H", 0.6667, 0.1667, 0.2582], ["H", 0.8333, 0.5, 0.2582], ["H", 0.0, 0.8333, 0.2582], ["H", 0.0, 0.3333, 0.2582], ["La", 0.2968, 0.9812, 0.6782], ["O", 0.5157, 0.7165, 0.7182], ["O", 0.0301, 0.88, 0.7042], ["O", 0.9857, 0.5136, 0.6353], ["O", 0.3558, 0.9022, 0.8502], ["O", 0.9313, 0.0567, 0.8289], ["O", 0.4938, 0.5003, 0.6374], ["La", 0.7443, 0.1752, 0.8182], ["O", 0.4748, 0.9708, 0.9637], ["O", 0.8407, 0.1648, 0.6383], ["O", 0.9887, 0.11, 0.9066], ["O", 0.105, 0.6735, 0.9161], ["La", 0.1216, 0.2106, 0.8641], ["O", 0.3383, 0.7422, 0.7627], ["Hf", 0.5222, 0.8578, 0.8708], ["O", 0.8667, 0.4376, 0.6907], ["Hf", 0.946, 0.5684, 0.8088], ["O", 0.3153, 0.0193, 0.7405], ["O", 0.1711, 0.326, 0.9636], ["O", 0.5449, 0.3806, 0.7509], ["Hf", 0.2998, 0.82, 0.9376], ["O", 0.8408, 0.6848, 0.9644], ["O", 0.3663, 0.229, 0.6969], ["La", 0.2944, 0.915, 0.7881], ["O", 0.6139, 0.0721, 0.8755], ["O", 0.8294, 0.398, 0.9118], ["La", 0.8336, 0.876, 0.9283], ["O", 0.5498, 0.7879, 0.8312], ["O", 0.6733, 0.8441, 0.638], ["La", 0.7765, 0.8007, 0.8174], ["O", 0.6543, 0.8168, 0.9622], ["La", 0.4674, 0.7653, 0.6671], ["O", 0.9018, 0.6821, 0.8367], ["La", 0.5907, 0.9573, 0.7421], ["O", 0.637, 0.7869, 0.8929], ["O", 0.7631, 0.1983, 0.7292], ["La", 0.6941, 0.2038, 0.6698], ["O", 0.3159, 0.4741, 0.6917], ["Hf", 0.0724, 0.1499, 0.7926], ["O", 0.1906, 0.332, 0.8175], ["La", 0.3476, 0.5811, 0.8051], ["O", 0.8804, 0.4085, 0.8411], ["La", 0.0902, 0.4408, 0.6691], ["O", 0.4897, 0.9935, 0.6393], ["Hf", 0.2779, 0.5943, 0.7292], ["O", 0.9147, 0.1842, 0.779], ["O", 0.6991, 0.7499, 0.7682], ["La", 0.7321, 0.4576, 0.872], ["O", 0.3282, 0.6691, 0.9627], ["O", 0.0041, 0.5001, 0.9648], ["Hf", 0.958, 0.2076, 0.7327], ["O", 0.5592, 0.5186, 0.8131], ["O", 0.1367, 0.1906, 0.7479], ["La", 0.9438, 0.6636, 0.6702], ["O", 0.8248, 0.1709, 0.961], ["O", 0.2163, 0.0558, 0.8652], ["O", 0.2306, 0.6882, 0.6962], ["O", 0.7011, 0.3813, 0.9646], ["La", 0.8182, 0.4436, 0.7387], ["Hf", 0.3488, 0.3466, 0.6619], ["La", 0.447, 0.594, 0.9271], ["O", 0.3716, 0.5022, 0.7582], ["O", 0.5452, 0.0461, 0.7876], ["O", 0.3712, 0.75, 0.9014], ["O", 0.5141, 0.9808, 0.6964], ["O", 0.7497, 0.3838, 0.7909], ["O", 0.161, 0.8302, 0.639], ["Hf", 0.4269, 0.1043, 0.8696], ["O", 0.951, 0.6627, 0.7688], ["Hf", 0.5379, 0.3403, 0.7984], ["Hf", 0.5771, 0.5963, 0.7411], ["O", 0.1552, 0.6579, 0.8161], ["O", 0.1835, 0.3268, 0.6369], ["La", 0.8797, 0.9776, 0.6701], ["O", 0.3798, 0.171, 0.9659], ["O", 0.4927, 0.4894, 0.9638], ["O", 0.5167, 0.281, 0.8968], ["O", 0.8641, 0.6781, 0.9026], ["Hf", 0.9081, 0.5814, 0.9374], ["Hf", 0.9168, 0.8355, 0.7419], ["O", 0.0703, 0.4332, 0.735], ["O", 0.8206, 0.6817, 0.6357], ["La", 0.605, 0.1865, 0.9358], ["La", 0.2332, 0.172, 0.9328], ["O", 0.0233, 0.0044, 0.6359], ["O", 0.6587, 0.3353, 0.6373], ["O", 0.3341, 0.173, 0.6383], ["O", 0.7665, 0.6403, 0.7206], ["O", 0.0241, 0.0102, 0.963], ["O", 0.5483, 0.2462, 0.8364], ["La", 0.014, 0.3305, 0.9297], ["La", 0.1258, 0.7839, 0.8717], ["O", 0.3278, 0.1861, 0.7882], ["O", 0.9887, 0.207, 0.6901], ["O", 0.1567, 0.8254, 0.9651], ["O", 0.2477, 0.3795, 0.9031], ["O", 0.0031, 0.9363, 0.7819], ["Hf", 0.332, 0.2078, 0.7411], ["O", 0.3384, 0.9893, 0.9104], ["O", 0.8435, 0.9729, 0.7287], ["O", 0.2968, 0.633, 0.6355]]}, "definitions": "The barrier for holes is the channel's valence edge less the insulator's, and that for electrons is the insulator's conduction edge less the channel's. By our own rule, the glass's valence edge passes over one filled level for every 20 anions, which in oxides usually puts it 0.2 to 0.7 eV under the highest, and with nitrogen can put it further. Its conduction edge passes over up to as many empty levels that are spread over fewer than ten atoms.", "run_times": ["r²SCAN and HSE06 on the channel's crystal (8 atoms): 8 s on 16 vCPUs (Intel Xeon).", "melt, quench and vibrations of the glass with PET-MAD, 6 runs (100 atoms): 1,805 to 3,463 s each on 4 vCPUs (AMD EPYC).", "r²SCAN relaxation of the glass in the DFT code, 6 runs (100 atoms): 272 to 474 s each on 16 vCPUs (AMD EPYC, Intel Xeon).", "levels of the glass in the DFT code, once with HSE06 and twice with dielectric-dependent PBE0, 6 runs (100 atoms): 453 to 999 s each on 16 vCPUs (AMD EPYC, Intel Xeon).", "melt and quench of the insulator on the channel with PET-MAD, 10 runs (269 atoms): 678 to 1,747 s each on 16 vCPUs (AMD EPYC, Intel Xeon).", "r²SCAN relaxation of the stack in the DFT code, 10 runs (365 atoms): 218 to 701 s each on 16 vCPUs (AMD EPYC, Intel Xeon)."]}